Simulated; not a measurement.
{"formula": "Y3NiRu", "space_group": "Pmmn", "property": "orbital make-up of the electronic states", "method": {"name": "r²SCAN, with Löwdin's projections of the states", "program": "our DFT code", "known_error": "In our tests on 61 crystals, our DFT code and VASP agreed within 0.05 eV on a centre and 1 point on a share nine times in ten, but another choice of orbitals often changes a share by 10 to 60% of itself, and typically moves a centre by 0.1 eV, or by 0.3 for an early metal's d and 0.7 for a metal's p."}, "notes": ["Our DFT code projects the states on free atoms' orbitals, made orthogonal by Löwdin's method, and our own script averages over energy, so counts and shares are approximate.", "A shell's centre is the mean energy of the middle 80% of its filled states, over all its element's atoms, and its marks are the means around their 10% and 90% points. Its count includes its share of the bonds, so a formally empty shell has one too.", "Energies are from the Fermi level, and states are counted down to −12 eV, or −17 for Y 4d. A shell may have gaps between its marks, so its centre is a mean and needn't be a level. Weight in a distant band can pull a mark far out, and the centre too.", "Densities of states are of both spins, and are converged to about 5%, except beside narrow peaks and in dips. Those at the Fermi level are averaged over about 0.1 eV, so beside a steep edge they take in its tail.", "The rest of the states lies in shells that aren't named, such as most elements' outer s, or in no orbital, as between the atoms. Most metals' empty p shells aren't projected on, so their neighbours' counts and shares take in part of that weight.", "The d shell of Y is wide enough to take in part of the neighbours' states, so its weight in the filled states and at the Fermi level can be too high."], "structure": {"origin_choice": 2, "cell": {"a": 4.156, "b": 9.003, "c": 6.093}, "sites": [["Y", "2a", 0.25, 0.25, 0.2483], ["Y", "4e", 0.25, 0.0543, 0.7413], ["Ni", "2b", 0.25, 0.75, 0.0425], ["Ru", "2b", 0.25, 0.75, 0.4435]], "relaxed_in": "r²SCAN", "starting_structure": "a calculated one from the Alexandria database"}, "values": {"filled_shells": {"Y 4d": {"electrons_per_atom": 2.0, "centre_eV": -1.86, "lower_mark_eV": -3.2, "upper_mark_eV": -0.3}, "Ni 3d": {"electrons_per_atom": 8.9, "centre_eV": -1.93, "lower_mark_eV": -2.8, "upper_mark_eV": -1.1}, "Ru 4d": {"electrons_per_atom": 7.6, "centre_eV": -2.09, "lower_mark_eV": -3.1, "upper_mark_eV": -1.0}}, "states_at_the_fermi_level_per_eV_per_atom": 0.78, "mean_states_per_eV_per_atom_in_ranges_from_the_fermi_level": {"−1.5 to 0 eV": 0.98, "−0.3 to 0 eV": 0.78, "0 to 0.3 eV": 0.87, "0 to 1.5 eV": 1.09}, "shares_at_the_fermi_level_percent": {"Y 4d": 60, "Ru 4d": 14, "Ni 3d": 11, "the rest": 15}, "states_at_the_fermi_level_per_eV_per_atom_of_its_element": {"Y 4d": 0.77, "Ni 3d": 0.43, "Ru 4d": 0.55}}, "ground_state": {"method": "r²SCAN", "program": "our DFT code", "energy_above_hull_meV_per_atom": 70, "magnetic_order": "none"}, "notes_on_the_results": {"notes": ["Within 1.5 eV of the Fermi level the density of states, per eV and atom and averaged over about 0.1 eV, is highest (1.96) at the lower end of that range. Within 1.5 eV of the Fermi level it is lowest (0.46) at −0.40 eV."]}, "run_times": {"this_property": ["Our DFT code, r²SCAN single point with density of states (10 atoms, 216 k-points, 1,408-point k-mesh for the density of states): 36 s on 16 vCPUs (AMD EPYC)."]}}